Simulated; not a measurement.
{"formula": "BaPb3Cl8", "space_group": "I4/mmm", "property": "refractive index and optical absorption", "method": {"name": "r²SCAN with spin–orbit coupling, by independent particles, with the shift that would give HSE06's gap without the coupling, and without excitons, local fields or phonons", "program": "dft", "known_error": "In our tests it missed 15 measured gaps of compounds of Tl, Pb or Bi by 0.4 eV on average, mostly too low, and eight refractive indices were 4% too high."}, "notes": ["Each transition is smeared by 0.1 eV, which limits how well an onset is placed.", "In our tests on five halides of Tl or Pb, HSE06's gap with the coupling was 0.4 to 1.0 eV narrower than the measured one.", "The remaining notes are on the crystal's structure and ground state.", "Without spin–orbit coupling, the gap in r²SCAN+rVV10 of a halide of Tl or Pb is typically about 10% too narrow.", "With spin–orbit coupling a gap in r²SCAN+rVV10 is usually too narrow, so it needn't be nearer the real one than the gap without."], "structure": {"cell": {"a": 7.043, "c": 14.073}, "sites": [["Ba", "2a", 0, 0, 0], ["Pb", "2b", 0, 0, 0.5], ["Pb", "4d", 0, 0.5, 0.25], ["Cl", "16m", 0.2443, 0.2443, 0.3723]], "relaxed_in": "r²SCAN+rVV10", "starting_structure": "a calculated one, made by putting other elements into a structure from the Materials Project or the Crystallography Open Database and relaxing it with the learned potential PET-OMat"}, "values": {"refractive_index_at_long_wavelengths": 2.02, "electronic_permittivity": 4.08, "refractive_index_at_589_nm": 2.09, "birefringence_at_long_wavelengths": 0.001, "birefringence_at_589_nm": 0.001, "abbe_number": 20, "onset_of_direct_absorption_at_1_per_μm_eV": 4.4, "onset_above_band_gap_eV": 0.6, "onset_of_direct_absorption_at_10_per_μm_eV": 4.58, "direct_absorption_at_589_nm_per_μm": 0, "efficiency_of_an_ideal_solar_cell_0.5_μm_thick_by_direct_absorption_percent": 0.0}, "ground_state": {"method": "r²SCAN+rVV10", "program": "dft", "energy_above_hull_meV_per_atom": 35, "magnetic_order": "none"}, "notes_on_the_results": {"notes": ["Every transition is moved up by 0.67 eV, which without the coupling would make the least direct gap 4.74 eV, as in HSE06. The coupling narrows r²SCAN's least direct gap by 0.46 eV, to 3.61 eV, which the shift makes 4.28 eV. It narrows r²SCAN's band gap by 0.48 eV, and the same change turns the 4.29 eV in HSE06 into 3.80 eV.", "Some polarisation reaches 1 per μm at 4.38 eV, and at 4.48 eV all of them do, a spread of 0.10 eV. By axis, it is first reached at 4.38 eV across c and 4.48 eV along c.", "Up to 11 eV, the mean ε₂, smoothed by 0.1 eV, has peaks of 7.2 at 5.2 eV, 7.2 at 7.0 eV, 5.3 at 7.9 eV and 2.9 at 9.7 eV.", "Without the coupling, by the same functional and shift, absorption would reach 1 per μm at 4.97 eV, which is 0.68 eV above its band gap of 4.29 eV; the spread between polarisations would be 0.17 eV; the index at 589 nm would be 2.04; the Abbe number would be 25.0; a film's efficiency would be 0.0%."]}, "run_times": {"this_property": ["r²SCAN single point, 2 runs (12 atoms): 8 s (32 k-points) and 14 s (147 k-points) on 4 vCPUs (Intel Xeon).", "r²SCAN single point with band energies, 3 runs (12 atoms, 32 k-points): from 13 s (bands at 10 k-points) to 20 s (bands at 42 k-points) on 4 vCPUs (Intel Xeon), summing to 49 s.", "HSE06 single point with band energies (12 atoms, 16 k-points, bands at 2 k-points): 14 s on 16 vCPUs (Intel Xeon).", "r²SCAN+SOC single point with band energies (12 atoms, 32 k-points, with a search for the band edges over many further k-points): 18 s on 16 vCPUs (Intel Xeon).", "r²SCAN+SOC single point with independent-particle optics (12 atoms, 75 k-points, 4,800-point k-mesh for the optics, 242 bands): 14 min on 16 vCPUs (Intel Xeon).", "r²SCAN single point with independent-particle optics (12 atoms, 75 k-points, 4,800-point k-mesh for the optics, 121 bands): 1.7 min on 16 vCPUs (Intel Xeon).", "r²SCAN single point with independent-particle optics (12 atoms, 75 k-points, 121 bands, k·p interpolation between the k-points): 77 s on 4 vCPUs (Intel Xeon).", "Together these used 4.4 vCPU-hours."]}}